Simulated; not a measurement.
{"formula": "C6H6AgN3O4", "space_group": "P2_1/c", "property": "one free layer's structure and bands, and the energy to peel it off the crystal", "method": {"name": "r²SCAN+rVV10, with HSE06 for the gap that is marked so", "program": "dft", "known_error": "In our tests its exfoliation energies lay within the wide scatter of measurements for three crystals and 35% under the one measurement for a fourth, the gaps of 11 monolayers were on average a fifth narrower than tunnelling spectra give on a substrate (which itself narrows them), and the ionisation energies of three dichalcogenides were within 0.15 eV of the usual values on a substrate, so that with the narrow gaps their affinities came out 0.4 to 0.6 eV too large, while wide-gap BN's ionisation energy was 1.5 eV too small. Those tests were all without HSE06."}, "notes": ["Energies are for each Å² that the layer has in the crystal.", "The layer's values leave out spin–orbit coupling.", "The shortest contact between the crystal's layers is O–H.", "The layer was relaxed with about 14 Å of vacuum between its images, keeping its symmetry, and wasn't tested for distortions or unstable vibrations. Its cell is converged to about 0.3% by its stress, with any steps made between relaxations in fixed cells.", "The space group and the ground state are the bulk crystal's, as are the sizes of the errors in the later notes, though their warnings about the method hold for the layer too.", "The remaining notes are on the crystal's structure and ground state.", "r²SCAN+rVV10 puts Cu's and Ag's filled d levels too high, so such a compound's gap is typically 0.6 to 1.1 eV too narrow, and can close."], "caution": "Some of these results are doubtful; see the notes after them.", "values": {"exfoliation_energy_meV_per_Å2": null, "exfoliation_energy_without_relaxing_the_layer_meV_per_Å2": 38.5, "layer_band_gap_eV": null, "layer_spacing_in_the_crystal_Å": 7.84, "shortest_contact_between_layers_Å": 2.11}, "structure": {"free_layer": {"layer_group_in_its_standard_setting": "p2_1/b11", "cell": {"a": 7.638, "b": 12.146, "gamma": 90.0}, "columns": ["element", "x", "y", "height_Å"], "atoms": [["Ag", 0.1716, 0.0507, -0.449], ["Ag", 0.3284, 0.5507, -0.449], ["Ag", 0.6716, 0.4493, 0.449], ["Ag", 0.8284, 0.9493, 0.449], ["C", 0.728, 0.0615, -3.447], ["C", 0.772, 0.5615, -3.447], ["C", 0.5836, 0.5557, -2.992], ["C", 0.9164, 0.0557, -2.992], ["C", 0.0879, 0.5372, -2.818], ["C", 0.4121, 0.0372, -2.818], ["C", 0.6021, 0.0432, -2.286], ["C", 0.8979, 0.5432, -2.286], ["C", 0.5965, 0.2345, -1.274], ["C", 0.9035, 0.7345, -1.274], ["C", 0.1675, 0.3102, -0.706], ["C", 0.3325, 0.8102, -0.706], ["C", 0.6675, 0.1898, 0.706], ["C", 0.8325, 0.6898, 0.706], ["C", 0.0965, 0.2655, 1.274], ["C", 0.4035, 0.7655, 1.274], ["C", 0.1021, 0.4568, 2.286], ["C", 0.3979, 0.9568, 2.286], ["C", 0.5879, 0.9628, 2.818], ["C", 0.9121, 0.4628, 2.818], ["C", 0.0836, 0.9443, 2.992], ["C", 0.4164, 0.4443, 2.992], ["C", 0.228, 0.4385, 3.447], ["C", 0.272, 0.9385, 3.447], ["O", 0.019, 0.1252, -3.574], ["O", 0.481, 0.6252, -3.574], ["O", 0.1295, 0.4514, -3.376], ["O", 0.3705, 0.9514, -3.376], ["O", 0.1804, 0.624, -2.636], ["O", 0.3196, 0.124, -2.636], ["O", 0.5385, 0.4893, -2.117], ["O", 0.9615, 0.9893, -2.117], ["O", 0.0385, 0.0107, 2.117], ["O", 0.4615, 0.5107, 2.117], ["O", 0.6804, 0.876, 2.636], ["O", 0.8196, 0.376, 2.636], ["O", 0.6295, 0.0486, 3.376], ["O", 0.8706, 0.5486, 3.376], ["O", 0.519, 0.3748, 3.574], ["O", 0.981, 0.8748, 3.574], ["N", 0.6257, 0.1263, -1.244], ["N", 0.8743, 0.6263, -1.244], ["N", 0.6223, 0.2769, -0.061], ["N", 0.8777, 0.7769, -0.061], ["N", 0.1709, 0.4033, -0.025], ["N", 0.3291, 0.9033, -0.025], ["N", 0.6709, 0.0967, 0.025], ["N", 0.829, 0.5967, 0.025], ["N", 0.1223, 0.2231, 0.061], ["N", 0.3777, 0.7231, 0.061], ["N", 0.1257, 0.3737, 1.244], ["N", 0.3743, 0.8737, 1.244], ["H", 0.7044, 0.996, -4.175], ["H", 0.7956, 0.496, -4.175], ["H", 0.7039, 0.1397, -3.95], ["H", 0.7961, 0.6397, -3.95], ["H", 0.1499, 0.1186, -3.216], ["H", 0.3501, 0.6186, -3.216], ["H", 0.556, 0.2797, -2.148], ["H", 0.944, 0.7797, -2.148], ["H", 0.6328, 0.9651, -1.801], ["H", 0.8672, 0.4651, -1.801], ["H", 0.1972, 0.3065, -1.761], ["H", 0.3028, 0.8065, -1.761], ["H", 0.6972, 0.1935, 1.761], ["H", 0.8028, 0.6935, 1.761], ["H", 0.1328, 0.5349, 1.801], ["H", 0.3672, 0.0349, 1.801], ["H", 0.056, 0.2203, 2.148], ["H", 0.444, 0.7203, 2.148], ["H", 0.6499, 0.3814, 3.216], ["H", 0.8501, 0.8814, 3.216], ["H", 0.2039, 0.3603, 3.95], ["H", 0.2961, 0.8603, 3.95], ["H", 0.2044, 0.504, 4.175], ["H", 0.2956, 0.004, 4.175]], "relaxed_in": "r²SCAN+rVV10"}, "bulk_crystal": {"cell": {"a": 7.853, "b": 7.974, "c": 12.518, "beta": 93.63}, "sites": [["Ag", "4e", 0.0444, 0.2291, 0.0348], ["C", "4e", 0.0774, 0.1684, 0.2927], ["C", "4e", 0.1782, 0.6595, 0.2723], ["C", "4e", 0.3252, 0.6499, 0.0994], ["C", "4e", 0.3699, 0.5366, 0.5922], ["C", "4e", 0.4141, 0.0211, 0.6165], ["C", "4e", 0.4478, 0.7053, 0.6181], ["O", "4e", 0.2452, 0.5182, 0.5283], ["O", "4e", 0.3104, 0.1434, 0.6275], ["O", "4e", 0.4297, 0.531, 0.883], ["O", "4e", 0.4498, 0.0854, 0.1427], ["N", "4e", 0.016, 0.6677, 0.1231], ["N", "4e", 0.018, 0.6636, 0.301], ["N", "4e", 0.1796, 0.6629, 0.166], ["H", "4e", 0.2151, 0.1689, 0.3002], ["H", "4e", 0.2918, 0.6523, 0.3253], ["H", "4e", 0.2711, 0.6507, 0.0167], ["H", "4e", 0.3883, 0.2081, 0.1308], ["H", "4e", 0.446, 0.2237, 0.9333], ["H", "4e", 0.5025, 0.7038, 0.7003]], "relaxed_in": "r²SCAN+rVV10", "starting_structure": "a measured one from the Crystallography Open Database"}}, "ground_state": {"method": "r²SCAN+rVV10", "program": "dft", "energy_above_hull_meV_per_atom": 221, "magnetic_order": "none"}, "notes_on_the_results": {"notes": ["As the free layer relaxes it breaks or forms bonds (Ag–Ag goes from 3.81 to 3.03 Å), so it's no longer the crystal's layer. So the relaxed layer's figures are unreliable, and none is given as a value. Its structure is given as its runs left it.", "The layer changes its shape when it's freed, with atoms moving by up to 2.2 Å.", "Where the edges lie is less sure than the gap, since other valleys may come close.", "In HSE06, by the DFT code, at the same positions and without spin–orbit coupling, the layer's gap is 4.76 eV, direct or nearly so. The crystal's gap in HSE06 is 4.88 eV."]}, "run_times": {"this_property": ["r²SCAN+rVV10 single point, 13 runs (80 atoms): from 13 s (24 k-points) to 34 s (6 k-points, cell with vacuum) on 16 vCPUs, summing to 5.2 min.", "r²SCAN+rVV10 relaxation in a fixed cell, 8 runs (80 atoms): from 61 s (24 k-points, 13 steps) to 4.3 min (6 k-points, cell with vacuum, 17 steps) on 16 vCPUs (Intel Xeon), summing to 14 min.", "r²SCAN+rVV10 single point with band energies, 2 runs (80 atoms, 6 k-points, cell with vacuum): 39 s (bands at 10 k-points) and 2.3 min (bands at 42 k-points) on 16 vCPUs (Intel Xeon).", "HSE06 single point (80 atoms, 4 k-points, cell with vacuum): 97 s on 32 vCPUs (Intel Xeon).", "HSE06 single point with band energies (80 atoms, 8 k-points, bands at 1 k-point): 54 s on 32 vCPUs (Intel Xeon).", "Together these used 7.3 vCPU-hours."]}}